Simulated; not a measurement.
{"formula": "La5InS8", "space_group": "I-4", "property": "Bader charges", "method": {"name": "r²SCAN, with Bader's analysis of the density", "program": "our DFT code", "known_error": "In our tests on over 100 crystals, our DFT code's and VASP's mean charges of an element differed by 0.01 e in the median, and by about 0.3 e at most, in perchlorates, where our DFT code's match a calculation with all the electrons."}, "notes": ["A Bader charge is not an oxidation state: in a salt it's usually smaller, and in an alloy it also counts how the atoms share the space.", "Our own script averages the atoms' charges, and gives any maximum of the density on a bond between two like atoms of a non-metal or metalloid to those atoms."], "structure": {"cell": {"a": 8.864, "c": 8.732}, "sites": [["La", "2a", 0, 0, 0], ["La", "8g", 0.1342, 0.248, 0.6198], ["In", "2c", 0, 0.5, 0.25], ["S", "8g", 0.0745, 0.3166, 0.9371], ["S", "8g", 0.0768, 0.1645, 0.3015]], "relaxed_in": "r²SCAN", "starting_structure": "a calculated one from the Alexandria database"}, "values": {"mean_charges_e": {"La": 1.91, "In": 0.66, "S": -1.28}, "mean_basin_volumes_Å3": {"La": 20.7, "In": 24.1, "S": 27.0}}, "ground_state": {"method": "r²SCAN", "program": "our DFT code", "energy_above_hull_meV_per_atom": 38, "magnetic_order": "none"}, "notes_on_the_results": {"notes": ["The remaining notes are on the crystal's structure and ground state.", "At its size, the gap in r²SCAN is typically 20 to 40% too narrow, by our tests, and can be under half the real one."]}, "run_times": {"this_property": ["Our DFT code, r²SCAN single point with Bader charges (14 atoms, 108 k-points): 24 s on 4 vCPUs (AMD EPYC)."]}}